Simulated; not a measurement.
{"formula": "SrZnPF", "space_group": "P4/nmm", "property": "point defect", "of": {"defect": "Li on Zn's site"}, "method": {"name": "r²SCAN supercell at one k-point, searched from several starting structures in PBEsol, corrected for its size, and set against HSE06's band edges", "program": "VASP 6.6.1, with our DFT code for the band edges and the permittivity, and pydefect 0.10.1 for the correction", "known_error": "Twenty-four acceptors' levels were 0.26 eV from measured ones on average, and mostly too deep; formation energies were 0.5 eV off for Schottky and Frenkel pairs, nearly all in halides, and a like calculation of neutral oxygen vacancies was 0.8 eV off."}, "notes": ["Charges from +1 to −1 were calculated, in a supercell of 64 atoms whose images lie 11.4 Å apart. There, at one mean-value k-point, away from Γ, VASP relaxed eight defect structures with PBEsol, and then, with r²SCAN, the best at each charge that the defect held. A relaxation stops, often at its first step in the second functional, once it is predicted to gain under 4 meV more in the first or 8 meV in the second, and that gain is counted. One that runs out of steps may have up to 50 meV left. The size correction (after Kumagai and Oba) uses a static permittivity of 12.1 to 16.5 by axis.", "Only the nearest neighbours are listed, so longer bonds may be left out.", "The remaining notes are on the crystal's structure and ground state.", "The gap in r²SCAN is typically 20 to 30% too narrow, by our tests."], "values": {"host_band_gap_eV": 1.71, "stable_charges": [0, -1], "transition_levels": [{"charges": "0/-1", "above_valence_band_eV": 0.05, "below_conduction_band_eV": 1.66, "kind": "shallow acceptor"}], "formation_energy_with_fermi_level_at_valence_band_top_eV": {"0": 0.39, "-1": 0.44}, "formation_energy_with_fermi_level_in_mid_gap_eV": -0.42, "growth_for_these_energies": {"favours_the_defect": "most", "chemical_potentials_from_elements_at_0_K_eV": {"Li": -0.99, "Zn": -0.62}, "in_equilibrium_with": ["solid SrF₂ from the Materials Project", "solid LiF from the Materials Project", "solid Li₄Sr₃P₄ (structure by analogy)", "solid Sr₃P₄ from the Materials Project"]}}, "structure": {"origin_choice": 2, "cell": {"a": 4.013, "c": 9.014}, "sites": [["Sr", "2c", 0.25, 0.25, 0.3412], ["Zn", "2a", 0.75, 0.25, 0], ["P", "2c", 0.25, 0.25, 0.8392], ["F", "2b", 0.75, 0.25, 0.5]], "relaxed_in": "r²SCAN", "starting_structure": "a measured one from the Crystallography Open Database"}, "ground_state": {"method": "r²SCAN", "program": "our DFT code", "energy_above_hull_meV_per_atom": 0, "magnetic_order": "none"}, "notes_on_the_results": {"notes": ["Aligned by the mean electrostatic potential, HSE06's valence-band top lies 0.29 eV below r²SCAN's, and its conduction-band bottom 0.23 eV above r²SCAN's, whose gap is 1.19 eV with the supercell's settings. Unless it is said below, a deep level stays put while those edges move, so its depth changes by that edge's shift.", "The level (0/−1) is shallow: no deeper state of its hole was found by a search that began in PBEsol, and a hydrogen-like model with a calculated band mass of 0.83 free-electron masses binds it by roughly 0.051 eV.", "At a charge of −1, it has 4 P at 2.52 Å and 4 Zn at 2.77 Å, where Zn had 4 P at 2.48 Å and 4 Zn at 2.84 Å.", "F₂ is taken as no richer than at 1000 K and 1 bar, and all else is at 0 K. With the Fermi level less than 1.27 eV below the conduction-band bottom its energy is below zero, so it would form until it had pushed the Fermi level back."]}, "run_times": {"this_property": ["Our DFT code, r²SCAN single point (8 atoms, 64 k-points): 5 s on 4 vCPUs (AMD EPYC).", "Our DFT code, HSE06 single point (8 atoms, 147 k-points): 21 s on 16 vCPUs (AMD EPYC).", "Our DFT code, r²SCAN single point with band energies (8 atoms, 128 k-points, bands at 4 k-points): 7 s on 4 vCPUs (AMD EPYC).", "Our DFT code, r²SCAN DFPT Γ-point phonons, permittivity and Born charges with their ground state (8 atoms, 144 k-points, 1,152-point k-mesh for the density and further k-points of its own for the field's response): 47 s on 16 vCPUs (AMD EPYC).", "pydefect, finite-size charge corrections, 7 runs: 2 s each on 4 vCPUs, summing to 14 s.", "Its runs, timed or not, include those on the perfect crystal, and any on an element, but not those behind its hull of competing phases."]}}